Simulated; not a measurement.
{"formula": "Ag2In2SiSe6", "space_group": "Cc", "property": "surface energy and band edges", "of": {"face": "(1 1 0)", "terminations": ["half a plane of Se, with half a plane of Ag at 1.01 Å and Se at 1.15 Å beneath it as cut", "half a plane of Ag, with half a plane of Se at 1.01 Å and 2 Se at 1.27 Å beneath it as cut"]}, "method": {"name": "r²SCAN+rVV10 on a slab", "program": "dft"}, "notes": ["The cut isn't flat, but goes round some atoms.", "The slab's two sides differ, so its energy and stress are their means, and any pair of numbers is in the order of the terminations.", "The slab is bare and stoichiometric. A learned potential (PET-OMat) chose its cut.", "The remaining notes are on the crystal's structure and ground state.", "r²SCAN+rVV10 puts Cu's and Ag's filled d levels too high, so such a compound's gap is typically 0.6 to 1.1 eV too narrow, and can close."], "caution": "Some of these results are doubtful; see the notes after them.", "values": {"mean_surface_energy_J_per_m2": null, "ionisation_energy_eV": null, "electron_affinity_eV": null}, "structure": {"cell": {"a": 12.702, "b": 7.45, "c": 12.642, "beta": 109.45}, "sites": [["Ag", "4a", 0, 0.0918, 0], ["Ag", "4a", 0.2013, 0.2931, 0.6633], ["In", "4a", 0.0198, 0.4047, 0.3087], ["In", "4a", 0.3376, 0.0598, 0.0079], ["Si", "4a", 0.2723, 0.2356, 0.25], ["Se", "4a", 0.0107, 0.2617, 0.494], ["Se", "4a", 0.1962, 0.0058, 0.8043], ["Se", "4a", 0.1976, 0.2674, 0.0619], ["Se", "4a", 0.2285, 0.4796, 0.335], ["Se", "4a", 0.392, 0.2391, 0.6214], ["Se", "4a", 0.4598, 0.2466, 0.2946]], "relaxed_in": "r²SCAN+rVV10", "starting_structure": "a calculated one from the Materials Project", "slab": {"atoms": 66, "thickness_A": 19.0, "surface_cell": {"a": 7.36, "b": 12.64, "gamma": 73.3}}}, "ground_state": {"method": "r²SCAN+rVV10", "program": "dft", "energy_above_hull_meV_per_atom": 0, "magnetic_order": "none"}, "notes_on_the_results": {"notes": ["As cut, the slab has an electric field inside, from a polar cut or from charge that passes between its sides, and it wasn't relaxed. Another termination of this face needn't have one. Such a field tilts a slab's levels, and makes its energy depend on its thickness. So its figures are unreliable, and none is given as a value.", "The cut breaks 6.7 Ag–Se (2.64 to 2.80 Å) and 1.1 In–Se (2.62 Å) bonds per nm², besides 2.2 Ag–Se (3.43 to 3.51 Å) contacts, for the two new faces together."], "on_the_method": {"known_error": "None applies, since it gives no value."}}, "run_times": {"this_property": ["The learned potential PET-OMat, first guess at the structure, which DFT may not use (22 atoms): 9 s on 4 vCPUs (AMD EPYC).", "The learned potential PET-OMat, screening and relaxations of candidate slabs, 5 runs (at most 128 atoms): from 68 s (1 face) to 6.0 min (14 faces) on 16 vCPUs, summing to 13 min.", "r²SCAN+rVV10 single point, 35 runs: from 17 s (22 atoms, 48 k-points) to 15 min (132 atoms, 20 k-points, cell with vacuum) on 16 vCPUs, summing to 1.7 h.", "r²SCAN+rVV10 relaxation in a fixed cell, 3 runs (44 atoms, 6 k-points, cell with vacuum): from 65 s (7 steps) to 91 s (9 steps) on 16 vCPUs (AMD EPYC), summing to 3.7 min.", "r²SCAN+rVV10 single point with band energies, 2 runs (22 atoms, bands at 1 k-point): 14 s (32 k-points) and 14 s (30 k-points) on 16 vCPUs (AMD EPYC).", "HSE06 single point (22 atoms, 30 k-points): 42 s on 32 vCPUs (AMD EPYC).", "Together these used 33 vCPU-hours.", "These runs were for 9 cuts of its faces together."]}}